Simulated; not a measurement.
{"step": "Sc(N(CH3)2)2* + H* → Sc(N(CH3)2)* + HN(CH3)2*", "face": "ScSi(010)", "about": "Part of a network of reactions for the thermal atomic layer deposition of ScSi on itself. The slab was cut from the crystal at rev-vdW-DF2's lattice (a = 3.975, b = 9.870, c = 3.658 Å), and is 7.6 Å thick, with its lowest 50% of atoms held and Sc and Si outermost. In rev-vdW-DF2 it had the lowest surface energy of 26 endings of 9 low-index faces that aren't polar, each in its smallest cell, at chemical potentials midway between those of the film's equilibria with its two neighbouring solids. In rev-vdW-DF2's tests of this slab with Cl, CO and an adatom, a finer k-mesh than the energies' moved an energy of adsorption by up to 0.01 eV (0.6%), a wider cell (where the site was the same) by 0.007 eV (0.3%), and more held layers by 0.02 eV (1.1%), where the percentages are of those energies' mean size. Its low work function can bring the program's warning of density in the vacuum, but 7.5 Å more vacuum moved the energies of HN(CH₃)₂, CH₃ and Br by at most 0.001 eV (0.1% of their binding).", "method": "Plane-wave PAW DFT in our DFT code. rev-vdW-DF2 made the structures and vibrations, from starts that learned potentials proposed, and r²SCAN+rVV10, optB88-vdW and RPBE are single points on those structures. optB88-vdW is close kin to rev-vdW-DF2, so their agreement shows little, and RPBE has no dispersion, so it binds large fragments too weakly. A star marks what is adsorbed. Each fragment is alone in its cell on a clean face, where a film that grows is crowded and rough. Energies are electronic, with no zero-point energy unless they say so. The slab is Sc32Si32, with its lowest 32 atoms held, in a cell of 1.16 nm² by 25 Å, with a dipole correction. Its k-mesh is 2×2 shifted for structures and 3×3 for energies, which are extrapolated from a Gaussian smearing of 0.2 eV. Each energy had a search for lower electronic states. rev-vdW-DF2's also tested for a magnet, and the other methods have spin only where it found one. Wavenumbers are with the slab held still, so by the reduced mass the stretch of a bond to one of its atoms is too low, by up to about half where that atom is much the lighter. Reactants and products are each at their lowest found, and apart, from runs that aren't among those timed here. Atoms count as bonded within 1.22 times the sum of their covalent radii plus 0.1 Å, and hollows of different stacking aren't told apart.", "search": "The learned potential PET-MAD began 18 scans and 40 guesses with the bonds half made, and refined the lowest. Another learned potential climbed from 32 copies of the lowest tops. DFT tried 4 of the lowest paths, and a lower one may exist. Moves between sites and conformers are taken to be faster than the step. One calculator jumped between all these structures, which is the likely cause of any warning on its trajectory's energy.", "known_errors": ["Against 15 barriers of small molecules on Ru, Rh, Ir and NiAl, derived from measurements (three are those of functionals that match molecular beams, one of them RPBE), the mean absolute error was 0.41 eV (46% of the mean size) in rev-vdW-DF2, 0.50 (55%) in r²SCAN+rVV10, 0.35 (39%) in optB88-vdW and 0.16 (18%) in RPBE. On average rev-vdW-DF2 put the 7 from the gas 0.56 eV (77%) too low, the 5 splittings on the surface 0.29 eV (31%) too low and the 3 recombinations 0.28 eV (22%) too high. In rev-vdW-DF2, 29 differences between them of over 0.2 eV (0.87 on average) were 58% off, and 86% had the right sign. So rev-vdW-DF2 missed our pass mark (0.2 eV and 25%, with differences under 50% off and 85% right in sign). RPBE met it. Trends between faces are barely tested. No measured case had a halogen, a precursor or a large ligand, or was on Mo or a silicide.", "In all 26 whole reactions that were checked against tabulated enthalpies (of metal halides, carbonyls and RuO₄), all four methods put the way from the gaseous precursor to the film too far uphill, by a mean 1.6 to 1.9 eV a molecule (47% to 57% of the mean size). Their spread doesn't show this error, and how it's shared among the steps is unknown.", "A random 162 steps were searched again on PET-MAD alone, about three times as hard and from another seed. In rev-vdW-DF2 its top was over 0.1 eV lower (about 14% of a typical barrier) in 24, and that much higher in 11. Only 10 of the lower ones were converged saddles that lead to the products, and those were at most 0.5 eV lower.", "As a test of the program alone, VASP made r²SCAN+rVV10 single points on the same structures for 1099 steps of smaller fragments without spin. Its barriers differed from our DFT code's by a mean 0.004 eV (0.6% of their mean size), and by at most 0.03."], "outcome": "The top is a saddle that was converged on DFT's forces, with a negative curvature along its mode. DFT relaxations from its two sides gave the structures before and after it. Those could stop at 0.05 eV/Å, so either may be a shelf and no true minimum. It's the highest point of a path of several stages, not all of which DFT followed.", "top_above_the_reactants_eV": {"rev-vdW-DF2": 1.61, "r²SCAN+rVV10": 1.72, "optB88-vdW": 1.69, "RPBE": 1.29, "range": "0.43 eV, 27% of their mean size (0.11 eV without RPBE)"}, "reaction_energy_eV": {"rev-vdW-DF2": 1.34, "r²SCAN+rVV10": 1.38, "optB88-vdW": 1.4, "RPBE": 1.05, "range": "0.35 eV, 27% of their mean size (0.06 eV without RPBE)", "signs": "agree"}, "rates": {"about": "By transition-state theory, at kT/h over the highest in free energy of the top and the two sides, with no tunnelling, diffusion or count of equivalent paths. Where two fragments meet, a constant is per site, and is to be multiplied by both coverages. The adsorbate's atoms vibrate harmonically on a rigid slab, with imaginary modes and those under 50 cm⁻¹ raised to that, which understates the entropy of what is loosely bound.", "°C": [200, 300, 400], "forward": {"rev-vdW-DF2_zero_point_change_to_the_top_eV": 0.01, "rev-vdW-DF2_prefactor_over_the_top_at_300_°C_per_s": "3.1e+14", "log10_rate_constant_per_s": {"rev-vdW-DF2": [-2.9, 0.2, 2.4], "r²SCAN+rVV10": [-4.0, -0.7, 1.6], "optB88-vdW": [-3.7, -0.5, 1.8], "RPBE": [0.5, 3.0, 4.8], "range": [4.5, 3.7, 3.2], "range_without_RPBE": [1.1, 0.9, 0.8]}}, "backward": {"rev-vdW-DF2_zero_point_change_to_the_top_eV": -0.2, "rev-vdW-DF2_prefactor_over_the_top_at_300_°C_per_s": "8.9e+12", "log10_rate_constant_per_s": {"rev-vdW-DF2": [12.1, 12.3, 12.5], "r²SCAN+rVV10": [11.5, 11.8, 12.0], "optB88-vdW": [12.0, 12.2, 12.4], "RPBE": [12.5, 12.6, 12.7], "range": [1.0, 0.8, 0.7], "range_without_RPBE": [0.6, 0.5, 0.5]}}}, "in_rev-vdW-DF2": {"apart": {"Sc(N(CH3)2)2*": "Sc to 4 Sc and 1 Si; N to 1 Sc (×2)", "H*": "H to 2 Sc", "Sc(N(CH3)2)*": "Sc to 4 Sc and 1 Si; N to 1 Sc", "HN(CH3)2*": "N to 1 Sc"}, "along_the_path": {"before": {"eV_against_the_top_on_the_structures_mesh": -2.3, "parting_Sc1–N6_Å": 2.19, "forming_N6–H20_Å": 3.17, "bonded": "Sc to 3 Sc and 1 Si; N to 1 Sc (×2); H to 1 Sc"}, "top": {"eV_against_the_top_on_the_structures_mesh": 0.0, "parting_Sc1–N6_Å": 2.14, "forming_N6–H20_Å": 1.31, "bonded": "Sc to 4 Sc and 1 Si; N to 1 Sc"}, "after": {"eV_against_the_top_on_the_structures_mesh": -0.28, "parting_Sc1–N6_Å": 2.31, "forming_N6–H20_Å": 1.04, "bonded": "Sc to 4 Sc and 1 Si; N to 1 Sc"}}, "at_the_top": {"bonds_to_the_slab_Å": {"Sc1–Si(s)": [2.67], "Sc1–Sc(s)": [3.21, 3.31, 3.5, 3.6], "N15–Sc(s)": [2.28]}, "own_bonds_Å": {"Sc1–N6": 2.14, "C2–N6": 1.46, "N6–C7": 1.46, "Sc1–N15": 2.17, "C11–N15": 1.47, "N15–C16": 1.47, "Sc1–H20": 2.0, "N6–H20": 1.31}, "bader_charge_e": -0.18, "bader_charges_e": {"Sc1": 1.24, "C2": 0.32, "N6": -1.07, "C7": 0.33, "C11": 0.29, "N15": -1.22, "C16": 0.29}, "work_function_eV": {"clean": 2.93, "with_it": 2.63}, "d_band_centre_of_the_bonded_atoms_when_clean_eV": 1.38, "moment_of_the_cell_μB": 0.86, "largest_move_of_a_slab_atom_Å": 0.14, "wavenumbers_cm-1": "1089i 31 48 56 65 73 82 92 115 134 164 176 194 200 213 233 250 289 367 376 462 502 884 892 916 1030 1036 1062 1079 1093 1103 1113 1162 1196 1211 1371 1374 1399 1399 1405 1408 1420 1421 1428 1435 1438 1449 1452 2807 2827 2837 2840 2858 2869 2889 2957 2961 2975 2982 2991", "structure_Å": "Sc1 0.00 0.00 2.17; C2 2.83 -0.46 3.53; H3 3.49 -1.33 3.37; H4 3.02 0.28 2.73; H5 3.10 0.04 4.48; N6 1.42 -0.84 3.54; C7 1.10 -1.83 4.56; H8 0.07 -2.19 4.43; H9 1.78 -2.71 4.49; H10 1.19 -1.40 5.56; C11 -2.75 -1.15 3.04; H12 -2.53 -1.17 4.13; H13 -3.86 -1.15 2.95; H14 -2.37 -2.07 2.58; N15 -2.16 0.03 2.39; C16 -2.60 1.23 3.12; H17 -2.37 1.17 4.20; H18 -2.12 2.13 2.70; H19 -3.70 1.38 3.03; H20 1.30 -1.50 2.41; Si(s) 0.20 0.12 -0.48; Sc(s) 0.02 2.79 0.05; Sc(s) 2.88 0.08 0.02; Sc(s) -2.48 0.11 0.14; Sc(s) 0.49 -2.53 0.08"}}, "notes_on_the_results": {"doubts": ["The minimum just before the top, with the reactants side by side, lies 0.67 eV below them apart, so the barrier from there is that much higher."]}, "run_times": ["a search for a fragment's poses with the learned potential PET-MAD (83 atoms): 487 s on 16 vCPUs (Intel Xeon).", "a search for a step's saddles with the learned potential PET-MAD (84 atoms): 2,027 s on 16 vCPUs (Intel Xeon).", "rev-vdW-DF2 search for a saddle and its ends in our DFT code, with the learned potential PET-MAD choosing the steps, 2 runs (84 atoms): 603 to 2,096 s each on 16 vCPUs (AMD EPYC).", "rev-vdW-DF2 relaxation of a slab in our DFT code (64 atoms): 66 s on 16 vCPUs (Intel Xeon).", "rev-vdW-DF2 single point on a slab in our DFT code, with a search for lower electronic states, 3 runs (64 to 84 atoms): 26 to 473 s each on 16 vCPUs (AMD EPYC, Intel Xeon).", "r²SCAN+rVV10 single point on a slab in our DFT code, with a search for lower electronic states, 2 runs (64 to 84 atoms): 99 to 854 s each on 16 vCPUs (AMD EPYC, Intel Xeon).", "optB88-vdW single point on a slab in our DFT code, with a search for lower electronic states, 2 runs (64 to 84 atoms): 34 to 323 s each on 16 vCPUs (AMD EPYC, Intel Xeon).", "RPBE single point on a slab in our DFT code, with a search for lower electronic states, 2 runs (64 to 84 atoms): 48 to 130 s each on 16 vCPUs (AMD EPYC, Intel Xeon).", "searches for saddles and their ends with a learned potential, and not DFT (84 atoms): 27 s on one shared H100.", "rev-vdW-DF2 force constants of an adsorbate by finite differences in our DFT code, 4 runs (84 atoms): 615 to 1,127 s each on 16 vCPUs (AMD EPYC, Intel Xeon)."]}